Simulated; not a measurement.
{"formula": "TlNbO3", "space_group": "R-3", "property": "one free layer's structure and bands, and the energy to peel it off the crystal", "method": {"name": "r²SCAN+rVV10, with HSE06 for the gap that is marked so", "program": "dft", "known_error": "In our tests its exfoliation energies lay within the wide scatter of measurements for three crystals and 35% under the one measurement for a fourth, the gaps of 11 monolayers were on average a fifth narrower than tunnelling spectra give on a substrate (which itself narrows them), and the ionisation energies of three dichalcogenides were within 0.15 eV of the usual values on a substrate, so that with the narrow gaps their affinities came out 0.4 to 0.6 eV too large, while wide-gap BN's ionisation energy was 1.5 eV too small. Those tests were all without HSE06."}, "notes": ["The layer's other figures leave out spin–orbit coupling.", "The layer was relaxed with about 14 Å of vacuum between its images, keeping its symmetry, and wasn't tested for distortions or unstable vibrations. Its cell is converged to about 0.3% by its stress, with any steps made between relaxations in fixed cells.", "The space group and the ground state are the bulk crystal's, as are the sizes of the errors in the later notes, though their warnings about the method hold for the layer too.", "The remaining notes are on the crystal's structure and ground state.", "The gap in r²SCAN+rVV10 is typically 20 to 30% too narrow, by our tests.", "With spin–orbit coupling a gap in r²SCAN+rVV10 is usually too narrow, so it needn't be nearer the real one than the gap without."], "caution": "Some of these results are doubtful; see the notes after them.", "structure": {"free_layer": {"layer_group_in_its_standard_setting": "p-3", "cell": {"a": 5.324, "b": 5.324, "gamma": 120.0}, "columns": ["element", "x", "y", "height_Å"], "atoms": [["Tl", 0.0, 0.0, -2.581], ["Tl", 0.0, 0.0, 2.581], ["Nb", 0.6667, 0.3333, -0.19], ["Nb", 0.3333, 0.6667, 0.19], ["O", 0.0042, 0.3867, -1.106], ["O", 0.3825, 0.9958, -1.106], ["O", 0.6133, 0.6175, -1.106], ["O", 0.3867, 0.3825, 1.106], ["O", 0.6175, 0.0042, 1.106], ["O", 0.9958, 0.6133, 1.106]], "relaxed_in": "r²SCAN+rVV10"}, "bulk_crystal": {"cell": {"a": 5.378, "c": 19.835}, "sites": [["Tl", "6c", 0, 0, 0.1294], ["Nb", "6c", 0, 0, 0.3428], ["O", "18f", 0.0044, 0.3987, 0.9435]], "relaxed_in": "r²SCAN+rVV10", "starting_structure": "a calculated one from the Alexandria database"}}, "values": {"exfoliation_energy_meV_per_Å2": 19.3, "exfoliation_energy_meV_per_atom": 48, "layer_band_gap_eV": 3.72, "layer_gap_is_direct": false, "layer_least_direct_gap_eV": 3.94, "layer_valence_top_at": "Γ", "layer_conduction_bottom_at": "M", "layer_band_gap_hse06_eV": 4.45, "layer_band_gap_with_spin_orbit_eV": 3.68, "layer_ionisation_energy_eV": 5.79, "layer_electron_affinity_eV": 2.07, "layer_magnetic_order": "none", "layer_thickness_between_outermost_nuclei_Å": 5.16, "layer_strain_when_freed_percent": -1.0, "layer_spacing_in_the_crystal_Å": 6.61, "shortest_contact_between_layers_Å": 3.35}, "ground_state": {"method": "r²SCAN+rVV10", "program": "dft", "energy_above_hull_meV_per_atom": 18, "magnetic_order": "none"}, "notes_on_the_results": {"notes": ["Where the edges lie is less sure than the gap, since other valleys may come close.", "In HSE06, by the DFT code, at the same positions and without spin–orbit coupling, the layer's gap is 4.45 eV, indirect by 0.26 eV. The crystal's gap in HSE06 is 3.10 eV.", "In the DFT code's r²SCAN+rVV10, the layer's gap is 3.68 eV with spin–orbit coupling and 3.72 eV without.", "The shortest contact between the crystal's layers is Tl–O, which may be partly a chemical bond, unlike those in the van der Waals crystals of our tests.", "The remaining notes are on the crystal's structure and ground state.", "The crystal lies 18 meV per atom above another structure of this formula, one from the Materials Project in space group P1."]}, "run_times": {"this_property": ["r²SCAN+rVV10 single point, 8 runs (10 atoms): from 8 s (16 k-points, cell with vacuum) to 15 s (100 k-points) on 4 vCPUs, summing to 92 s.", "r²SCAN+rVV10 relaxation in a fixed cell, 3 runs (10 atoms, 25 k-points, cell with vacuum): from 6 s to 9 s (both of those: 6 steps) on 16 vCPUs (AMD EPYC), summing to 21 s.", "r²SCAN+rVV10 single point with band energies, 4 runs (10 atoms, 25 k-points, cell with vacuum): from 6 s to 10 s (both of those: bands at 28 k-points) on 16 vCPUs (AMD EPYC), summing to 34 s.", "HSE06 single point with band energies, 2 runs (10 atoms, bands at 1 k-point): 11 s (16 k-points, cell with vacuum) and 26 s (81 k-points) on 16 vCPUs (AMD EPYC).", "r²SCAN+rVV10+SOC single point with band energies (10 atoms, 16 k-points, bands at 10 k-points, cell with vacuum): 7 s on 16 vCPUs (Intel Xeon).", "Together these used 33 vCPU-minutes."]}}